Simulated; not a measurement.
{"formula": "SrPtAs", "space_group": "P6_3/mmc", "property": "orbital make-up of the electronic states", "method": {"name": "r²SCAN, with Löwdin's projections of the states", "program": "our DFT code", "known_error": "In our tests on 61 crystals, our DFT code and VASP agreed within 0.05 eV on a centre and 1 point on a share nine times in ten, but another choice of orbitals often changes a share by 10 to 60% of itself, and typically moves a centre by 0.1 eV, or by 0.3 for an early metal's d and 0.7 for a metal's p."}, "notes": ["Our DFT code projects the states on free atoms' orbitals, made orthogonal by Löwdin's method, and our own script averages over energy, so counts and shares are approximate.", "A shell's centre is the mean energy of the middle 80% of its filled states, over all its element's atoms, and its marks are the means around their 10% and 90% points. Its count includes its share of the bonds, so a formally empty shell has one too.", "Energies are from the Fermi level, and states are counted down to −12 eV, or −17 for As 4s and As 4p. A shell may have gaps between its marks, so its centre is a mean and needn't be a level. Weight in a distant band can pull a mark far out, and the centre too.", "Densities of states are of both spins, and are converged to about 5%, except beside narrow peaks and in dips. Those at the Fermi level are averaged over about 0.1 eV, so beside a steep edge they take in its tail.", "The rest of the states lies in shells that aren't named, such as most elements' outer s, or in no orbital, as between the atoms. Most metals' empty p shells aren't projected on, so their neighbours' counts and shares take in part of that weight.", "The empty d shell of Sr is projected on for the shares, and not for the counts.", "The d shell of Sr is wide enough to take in part of the neighbours' states, so its weight at the Fermi level can be too high.", "These states are calculated without spin–orbit coupling, which would split Pt 5d.", "The remaining notes are on the crystal's structure and ground state.", "A real form can lie above another if it is made at high pressure or temperature. DFT can also misrank two forms, as r²SCAN puts rutile above anatase, and hcp Co above bcc."], "structure": {"cell": {"a": 4.264, "c": 9.022}, "sites": [["Sr", "2a", 0, 0, 0], ["Pt", "2c", "1/3", "2/3", 0.25], ["As", "2d", "1/3", "2/3", 0.75]], "relaxed_in": "r²SCAN", "starting_structure": "a calculated one from the Materials Project"}, "values": {"filled_shells": {"Pt 5d": {"electrons_per_atom": 9.2, "centre_eV": -3.05, "lower_mark_eV": -4.8, "upper_mark_eV": -1.2}, "As 4s": {"electrons_per_atom": 1.7, "centre_eV": -11.23, "lower_mark_eV": -11.7, "upper_mark_eV": -6.2}, "As 4p": {"electrons_per_atom": 4.1, "centre_eV": -3.12, "lower_mark_eV": -5.5, "upper_mark_eV": -0.3}}, "states_at_the_fermi_level_per_eV_per_atom": 0.63, "mean_states_per_eV_per_atom_in_ranges_from_the_fermi_level": {"−1.5 to 0 eV": 0.66, "−0.3 to 0 eV": 0.85, "0 to 0.3 eV": 0.41, "0 to 1.5 eV": 0.24}, "shares_at_the_fermi_level_percent": {"As 4p": 42, "Pt 5d": 36, "Sr 4d": 16, "As 4s": 2, "the rest": 5}, "states_at_the_fermi_level_per_eV_per_atom_of_its_element": {"Sr 4d": 0.3, "Pt 5d": 0.67, "As 4s": 0.029, "As 4p": 0.78}}, "ground_state": {"method": "r²SCAN", "program": "our DFT code", "energy_above_hull_meV_per_atom": 15, "magnetic_order": "none"}, "notes_on_the_results": {"notes": ["Within 1.5 eV of the Fermi level the density of states, per eV and atom and averaged over about 0.1 eV, is highest (0.93) at −0.25 eV. It stays above half of that from −1.83 to +0.13 eV. Within 1.5 eV of the Fermi level it is lowest (0.15) at +0.95 eV.", "The remaining notes are on the crystal's structure and ground state.", "The crystal lies 15 meV per atom above another structure of this formula, one from Alexandria in space group I4_1md."]}, "run_times": {"this_property": ["Our DFT code, r²SCAN single point with density of states, 2 runs (6 atoms, 400 k-points, 2,592-point k-mesh for the density of states): 15 to 37 s each on 4 vCPUs (AMD EPYC).", "Of these, the runs added for the analysis of the shells used 2.5 vCPU-minutes.", "Of these, the runs added for the analysis of the Fermi level used 60 vCPU-seconds."]}}